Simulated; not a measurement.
{"formula": "NiRuP", "space_group": "F-43m", "property": "relaxed structure and formation energy", "method": {"name": "r²SCAN", "program": "dft", "known_error": "On compounds other than oxides and halides in our tests, it missed measured formation enthalpies by 0.06 eV per atom and volumes by 1.6% on average. Its competing phases and elements may have used any of our builds. Put on one zero, their energies agreed within 0.13 meV per atom in nine of ten, but about one magnetic run in fifty ended in another state."}, "notes": ["A learned potential took the relaxation's first steps, and DFT finished it. No distortion of lower symmetry was looked for, except any that an order of spins or orbitals brings, so the crystal may be unstable against one.", "The hull is built from a list of measured and predicted phases of these elements, in the same method. Most of those were relaxed by a learned potential and then loosely by DFT, which in a few left the potential's cell as it was.", "In our tests the cohesive energies of 22 transition metals missed by 0.4 eV per atom on average, and a compound carries its elements' errors in proportion.", "The states at the Fermi level are averaged over about 0.1 eV.", "The formation energy is relative to ferromagnetic fcc Ni, hcp Ru and black P (measured enthalpies usually start from red P or else from white P, which lies higher)."], "values": {"formation_energy_eV_per_atom": -0.594, "energy_above_hull_meV_per_atom": 0, "cohesive_energy_eV_per_atom": 5.37, "band_gap_eV": 0.0, "states_at_fermi_level_per_eV_per_atom": 0.42, "unenhanced_sommerfeld_coefficient_mJ_per_K2_per_mol_of_atoms": 0.98, "density_g_per_cm3": 8.29, "volume_Å3_per_atom": 12.73, "magnetic_order": "none", "dimensions_of_bonding": 3, "is_polar": false, "nearest_neighbours_Å": {"Ni–P": 2.31, "Ru–P": 2.31}, "neighbours": {"Ni": "4 P at 2.31 Å and 6 Ru at 2.67 Å [NiP₄ tetrahedron]", "Ru": "4 P at 2.31 Å and 6 Ni at 2.67 Å [RuP₄ tetrahedron]", "P": "4 Ru at 2.31 Å and 4 Ni at 2.31 Å [PRu₄Ni₄ cube]"}, "shortest_distances_of_other_pairs_Å": {"Ni–Ni": 3.78, "Ru–Ru": 3.78}, "lowest_mixture_of_other_formulas": [{"formula": "NiRu4P3", "space_group": "P6_3mc", "share_of_atoms": 0.667, "formation_energy_eV_per_atom": -0.559, "structure_is_from": "OQMD"}, {"formula": "Ni3P", "space_group": "I-4", "share_of_atoms": 0.333, "formation_energy_eV_per_atom": -0.438, "structure_is_from": "the Materials Project"}], "energy_above_that_mixture_meV_per_atom": -76}, "structure": {"cell": {"a": 5.346}, "sites": [["Ni", "4a", 0, 0, 0], ["Ru", "4b", 0.5, 0.5, 0.5], ["P", "4c", 0.25, 0.25, 0.25]], "relaxed_in": "r²SCAN", "before_relaxation": {"source": "a calculated one from the Alexandria database", "space_group": "F-43m", "cell": {"a": 5.394}, "sites": [["Ni", "4a", 0, 0, 0], ["Ru", "4b", 0.5, 0.5, 0.5], ["P", "4c", 0.25, 0.25, 0.25]]}}, "notes_on_the_results": {"notes": ["Through its 4 P, Ni shares edges with 6 Ru, and corners with 12 Ni (Ni–P–Ni 109°) and 4 Ru. Through its 4 P, Ru shares edges with 6 Ni, and corners with 4 Ni and 12 Ru (Ru–P–Ru 109°).", "Another structure of this formula, one built by analogy in space group P-62m, lies 91 meV per atom above the crystal.", "The relaxed crystal is itself among the listed phases, one from Alexandria.", "No lower state came from starting with parallel or opposed spins."]}, "run_times": {"relaxation_and_ground_state": ["The learned potential PET-OMat, first guess at the structure, which DFT may not use (3 atoms): 8 s on 4 vCPUs (Intel Xeon).", "r²SCAN single point, 8 runs: from 5 s (3 atoms, 9×9×9 k-mesh, spin-polarised, light settings) to 17 s (6 atoms, 512 k-points, spin-polarised, light settings) on 4 vCPUs (AMD EPYC), summing to 74 s.", "r²SCAN relaxation, 2 runs (3 atoms, 5 steps): 10 s (1,024 k-points) and 14 s (5,488 k-points) on 4 vCPUs (AMD EPYC).", "r²SCAN single point with band energies (3 atoms, 11×11×11 k-mesh, bands at 177 k-points): 9 s on 4 vCPUs (AMD EPYC).", "Together these used 7.7 vCPU-minutes."]}}